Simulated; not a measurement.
{"material": "amorphous Be₀.₅Si₀.₅O₁.₂₉N₀.₁₄ on Si", "family": "amorphous insulators on silicon, germanium and other cubic channels", "design": {"channel": "Si", "host": "Be", "guest": "Si", "share": 0.5, "nitrogen": 0.1}, "what": "one periodic stack of amorphous Be₀.₅Si₀.₅O₁.₂₉N₀.₁₄ and Si(001), with two interfaces", "formula": "Be30N10O91Si118", "method": "A stack is periodic, with two abrupt interfaces on Si(001), and has no native oxide, interlayer, hydrogen or fixed charge. The insulator has just enough extra anions to take the electrons of the faces' cut bonds. The insulator was melted and quenched between the faces by the learned potential PET-MAD, with every mass set to 25 u, under restraints that keep the channel whole, its back bonds free of anions, the anions apart and the film unpolarised. Then r²SCAN relaxed it for up to about eight steps at one k-point, with the channel's inner planes held, and lined up the two sides by the potentials at their atoms. The insulator's edges are medians over 6 cells of the glass alone, which PET-MAD quenched and r²SCAN relaxed. They are from PBE0 with 1/ε∞ of exact exchange, in one snapshot of PET-MAD's zero-point and 300 K vibrations. The channel's edges are HSE06's at r²SCAN's lattice, with the valence edge raised as spin–orbit coupling raises r²SCAN's. The code is our DFT code, but for the channel's lattice and spin–orbit shift and the glass's ε∞, which are VASP's.", "check_against_measurements": {"summary": "This method failed its check, against internal photoemission from one group on 12 channels and photoemission from seven groups on silicon. Between channels, a change in the insulator's conduction edge over the channel's valence edge was 0.68 eV off (root mean square), where 0.5 was allowed and predicting no change gives 0.70. A change of insulator was 0.69 eV off for electrons, against 0.64, and 0.87 for holes, against 0.92. Without silica, both were about twice as far off as predicting no change. Against internal photoemission, the conduction edges of insulators other than silica lay 0.5 eV too low on silicon, on average, and 0.5 eV too high on germanium. Barriers for holes were 0.7 eV too high on average, and Al₂O₃'s and HfO₂'s on silicon 0.9 to 2.3 eV too high. Nine of the alloy channels weren't compared, SiGe among them. The channel's gap, which the barrier for electrons subtracts, is unchecked, as are the density, the permittivity and the bonds.", "properties": {}}, "caveats": ["The potential feels no long-range field, and it sets where the ions near the interface end up, and so the interface's dipole. Melting eight pairs again in r²SCAN moved their mean barriers by up to 0.7 eV, and the standard errors leave that out.", "A stack has a gap if r²SCAN gives it over 0.3 eV at its one k-point. The others are averaged in, and the mean is unsound if they are the majority.", "By our own rule, a cell is partly crystallised if its cations' strongest Bragg peak is over half a perfect crystal's. Glassy ones have 0.15 to 0.4 of it, and some lie between.", "The hybrid's gaps of these glasses can miss those of real films by about 2 eV either way. Silica's is 9.9 eV against a measured 8.9 (Afanas'ev and Stesmans, 2000)."], "against_photoemission": "This very pair wasn't compared. In the check's Si₀.₆Hf₀.₄O₂ on Si, the insulator's conduction edge over the channel's valence edge is 0.28 eV above one group's measured value, and the barrier for holes is 1.22 eV above one group's measured value. In the check's SiO₂ on Si, the insulator's conduction edge over the channel's valence edge is 0.11 eV below the median of 3 series of measurements (whose values span 0.2 eV), and the barrier for holes is 1.13 eV above the median of 5 series of measurements (whose values span 0.5 eV). Nitrogen moves the valence edge, and this design may miss by another amount.", "this_stack": {"electron_barrier_ev": 2.712, "hole_barrier_ev": 4.449, "r2scan_gap_at_one_k_point_ev": 1.044}, "mean_of_all_stacks": {"electron_barrier_ev": 2.54, "hole_barrier_ev": 4.624, "percent_with_a_gap": 90.0}, "partly_crystallised": false, "strongest_bragg_peak_of_the_cations": 0.155, "mean_atom_of_the_channel_faces": {"bonds_to_insulator_anions": 2.0, "bonds_to_insulator_cations": 0.125, "bonds_along_the_face": 0.0, "share_with_under_four_bonds": 0.0}, "largest_force_left_ev_angstrom": 0.088, "quench_ps": 14.4, "structure_from_learned_potential": {"lattice_angstrom": [[10.88, 0.0, 0.0], [0.0, 10.88, 0.0], [0.0, 0.0, 32.267]], "sites_fractional": [["Si", 0.9696, 0.9725, 0.4206], ["Si", 0.2672, 0.2804, 0.4211], ["Si", 0.9706, 0.4637, 0.4189], ["Si", 0.2657, 0.7615, 0.4353], ["Si", 0.4567, 0.977, 0.4294], ["Si", 0.7594, 0.2571, 0.418], ["Si", 0.4879, 0.4799, 0.4178], ["Si", 0.763, 0.7687, 0.4236], ["Si", 0.1239, 0.3758, 0.377], ["Si", 0.3692, 0.123, 0.3825], ["Si", 0.1234, 0.86, 0.3851], ["Si", 0.3731, 0.6334, 0.3841], ["Si", 0.6245, 0.3709, 0.376], ["Si", 0.8683, 0.1148, 0.3774], ["Si", 0.6131, 0.8771, 0.3846], ["Si", 0.8688, 0.6228, 0.381], ["Si", 0.9982, 0.2449, 0.337], ["Si", 0.2435, 0.9952, 0.3404], ["Si", 0.9999, 0.7444, 0.3388], ["Si", 0.2511, 0.5066, 0.3383], ["Si", 0.4954, 0.2425, 0.3373], ["Si", 0.7384, 0.9942, 0.3376], ["Si", 0.4994, 0.7501, 0.3392], ["Si", 0.7485, 0.5012, 0.3365], ["Si", 0.125, 0.125, 0.295], ["Si", 0.375, 0.375, 0.295], ["Si", 0.125, 0.625, 0.295], ["Si", 0.375, 0.875, 0.295], ["Si", 0.625, 0.125, 0.295], ["Si", 0.875, 0.375, 0.295], ["Si", 0.625, 0.625, 0.295], ["Si", 0.875, 0.875, 0.295], ["Si", 0.0, 0.0, 0.2529], ["Si", 0.25, 0.25, 0.2529], ["Si", 0.0, 0.5, 0.2529], ["Si", 0.25, 0.75, 0.2529], ["Si", 0.5, 0.0, 0.2529], ["Si", 0.75, 0.25, 0.2529], ["Si", 0.5, 0.5, 0.2529], ["Si", 0.75, 0.75, 0.2529], ["Si", 0.125, 0.375, 0.2107], ["Si", 0.375, 0.125, 0.2107], ["Si", 0.125, 0.875, 0.2107], ["Si", 0.375, 0.625, 0.2107], ["Si", 0.625, 0.375, 0.2107], ["Si", 0.875, 0.125, 0.2107], ["Si", 0.625, 0.875, 0.2107], ["Si", 0.875, 0.625, 0.2107], ["Si", 0.0, 0.25, 0.1686], ["Si", 0.25, 0.0, 0.1686], ["Si", 0.0, 0.75, 0.1686], ["Si", 0.25, 0.5, 0.1686], ["Si", 0.5, 0.25, 0.1686], ["Si", 0.75, 0.0, 0.1686], ["Si", 0.5, 0.75, 0.1686], ["Si", 0.75, 0.5, 0.1686], ["Si", 0.125, 0.125, 0.1264], ["Si", 0.375, 0.375, 0.1264], ["Si", 0.125, 0.625, 0.1264], ["Si", 0.375, 0.875, 0.1264], ["Si", 0.625, 0.125, 0.1264], ["Si", 0.875, 0.375, 0.1264], ["Si", 0.625, 0.625, 0.1264], ["Si", 0.875, 0.875, 0.1264], ["Si", 0.0082, 0.9955, 0.083], ["Si", 0.2511, 0.2494, 0.0838], ["Si", 0.0079, 0.4998, 0.0834], ["Si", 0.2536, 0.7473, 0.0822], ["Si", 0.5029, 0.9985, 0.0852], ["Si", 0.7581, 0.2425, 0.086], ["Si", 0.5025, 0.501, 0.0847], ["Si", 0.7577, 0.7406, 0.0852], ["Si", 0.1437, 0.3862, 0.0404], ["Si", 0.3782, 0.1227, 0.0428], ["Si", 0.1364, 0.8767, 0.0376], ["Si", 0.3846, 0.6237, 0.0396], ["Si", 0.6379, 0.3748, 0.0474], ["Si", 0.8892, 0.1275, 0.0426], ["Si", 0.6341, 0.8697, 0.0474], ["Si", 0.8863, 0.626, 0.0402], ["Si", 0.0078, 0.2682, 0.0023], ["Si", 0.2939, 0.9746, 0.9964], ["Si", 0.025, 0.7378, 0.9966], ["Si", 0.2867, 0.491, 0.9921], ["Si", 0.4897, 0.2754, 0.0093], ["Si", 0.7674, 0.9843, 0.008], ["Si", 0.5021, 0.7661, 0.0022], ["Si", 0.7884, 0.4628, 0.0052], ["Be", 0.4458, 0.3221, 0.9325], ["Be", 0.1533, 0.3344, 0.8479], ["Si", 0.3493, 0.9487, 0.6444], ["Si", 0.9989, 0.5913, 0.6962], ["Be", 0.2644, 0.6131, 0.9101], ["O", 0.1748, 0.4414, 0.6121], ["O", 0.7707, 0.5597, 0.8004], ["O", 0.5213, 0.7692, 0.6972], ["N", 0.7507, 0.4504, 0.8773], ["Be", 0.913, 0.1337, 0.6231], ["O", 0.0311, 0.4633, 0.6757], ["O", 0.3239, 0.2355, 0.9217], ["O", 0.6487, 0.1316, 0.5347], ["Si", 0.0168, 0.607, 0.5642], ["Be", 0.9234, 0.9001, 0.9442], ["O", 0.1125, 0.6239, 0.978], ["O", 0.4812, 0.0091, 0.6695], ["O", 0.1529, 0.2615, 0.6684], ["Be", 0.6862, 0.3212, 0.8965], ["Be", 0.3046, 0.1601, 0.5881], ["O", 0.528, 0.9851, 0.826], ["O", 0.6997, 0.9208, 0.6905], ["Be", 0.6761, 0.6868, 0.5652], ["O", 0.1257, 0.8655, 0.746], ["N", 0.5117, 0.0568, 0.9078], ["Si", 0.1469, 0.1202, 0.6539], ["O", 0.1241, 0.0558, 0.6993], ["Si", 0.0828, 0.5953, 0.4931], ["O", 0.2956, 0.0597, 0.8667], ["Be", 0.5678, 0.1361, 0.5729], ["N", 0.282, 0.0815, 0.6307], ["Si", 0.4879, 0.0479, 0.7833], ["Be", 0.5855, 0.4689, 0.8705], ["O", 0.3959, 0.923, 0.5328], ["Si", 0.608, 0.7054, 0.9113], ["O", 0.9124, 0.1468, 0.8487], ["O", 0.9869, 0.6815, 0.5204], ["O", 0.8757, 0.3447, 0.4355], ["O", 0.5783, 0.6252, 0.762], ["O", 0.8483, 0.2225, 0.5907], ["Si", 0.5587, 0.9142, 0.7001], ["Si", 0.7248, 0.2819, 0.6155], ["Si", 0.1084, 0.1375, 0.4884], ["Be", 0.0761, 0.788, 0.7828], ["O", 0.2017, 0.0474, 0.5106], ["O", 0.5577, 0.7163, 0.9576], ["Si", 0.9053, 0.6228, 0.7847], ["O", 0.9118, 0.5026, 0.5722], ["Be", 0.939, 0.3552, 0.4859], ["O", 0.892, 0.3616, 0.9915], ["O", 0.5407, 0.6049, 0.8801], ["Si", 0.6474, 0.5017, 0.7761], ["O", 0.8671, 0.872, 0.4374], ["Si", 0.2862, 0.1467, 0.8256], ["O", 0.9171, 0.9462, 0.7164], ["Be", 0.8311, 0.4955, 0.8404], ["N", 0.0146, 0.4816, 0.4684], ["Si", 0.7816, 0.4612, 0.5516], ["O", 0.7425, 0.3447, 0.6597], ["Be", 0.4528, 0.714, 0.8609], ["O", 0.9659, 0.5531, 0.8281], ["Si", 0.4323, 0.8158, 0.5629], ["Be", 0.4507, 0.4157, 0.4883], ["O", 0.0041, 0.2268, 0.5121], ["O", 0.0933, 0.2266, 0.9642], ["O", 0.4164, 0.8636, 0.6108], ["O", 0.3974, 0.8678, 0.9914], ["Be", 0.0143, 0.132, 0.8176], ["O", 0.9982, 0.7762, 0.9454], ["O", 0.5655, 0.7592, 0.5562], ["O", 0.4005, 0.3785, 0.9857], ["O", 0.6873, 0.2179, 0.4596], ["O", 0.3996, 0.7462, 0.817], ["O", 0.2606, 0.2781, 0.5596], ["O", 0.8922, 0.6655, 0.6734], ["Si", 0.1614, 0.4044, 0.659], ["Be", 0.3865, 0.2493, 0.5391], ["O", 0.0114, 0.6973, 0.6038], ["Si", 0.7968, 0.5366, 0.9184], ["Si", 0.6248, 0.1276, 0.9377], ["O", 0.2775, 0.8641, 0.6774], ["O", 0.3233, 0.7172, 0.8864], ["Be", 0.0578, 0.4626, 0.9062], ["O", 0.8287, 0.3548, 0.5194], ["Be", 0.2488, 0.587, 0.7093], ["O", 0.9367, 0.7623, 0.7884], ["O", 0.0428, 0.0989, 0.6202], ["O", 0.6708, 0.0347, 0.973], ["N", 0.1729, 0.7027, 0.8108], ["O", 0.338, 0.0683, 0.7865], ["O", 0.5264, 0.9596, 0.7466], ["Si", 0.836, 0.0873, 0.8861], ["O", 0.5389, 0.2292, 0.9627], ["N", 0.1477, 0.5363, 0.5413], ["Si", 0.2866, 0.6065, 0.5242], ["O", 0.6921, 0.4111, 0.7414], ["O", 0.3482, 0.6523, 0.739], ["O", 0.2799, 0.0175, 0.9478], ["O", 0.9451, 0.5309, 0.9247], ["O", 0.8291, 0.103, 0.659], ["Be", 0.1742, 0.2632, 0.9286], ["O", 0.1308, 0.6678, 0.7027], ["N", 0.3439, 0.889, 0.4516], ["O", 0.5496, 0.1854, 0.781], ["O", 0.6126, 0.1786, 0.6183], ["Be", 0.892, 0.244, 0.5438], ["N", 0.2759, 0.4586, 0.6905], ["O", 0.4183, 0.3737, 0.7525], ["O", 0.3769, 0.2691, 0.828], ["O", 0.4798, 0.2783, 0.5024], ["O", 0.2909, 0.5183, 0.9424], ["Si", 0.5843, 0.1684, 0.492], ["O", 0.5693, 0.4231, 0.8127], ["Si", 0.8342, 0.9658, 0.6753], ["O", 0.7013, 0.6982, 0.4612], ["O", 0.7297, 0.9833, 0.8709], ["O", 0.149, 0.2052, 0.8262], ["Be", 0.6823, 0.3935, 0.6957], ["O", 0.544, 0.3623, 0.8991], ["O", 0.5533, 0.5012, 0.4641], ["Be", 0.0432, 0.6456, 0.934], ["Be", 0.648, 0.595, 0.4856], ["Be", 0.3141, 0.6951, 0.7841], ["Be", 0.1818, 0.8096, 0.7045], ["Si", 0.8805, 0.7321, 0.6272], ["Be", 0.2792, 0.7538, 0.8432], ["Si", 0.5843, 0.9669, 0.8709], ["O", 0.8658, 0.8919, 0.9878], ["Si", 0.1198, 0.578, 0.8365], ["O", 0.125, 0.5907, 0.8893], ["O", 0.557, 0.8203, 0.8826], ["Si", 0.3563, 0.0889, 0.9119], ["O", 0.3776, 0.4942, 0.5179], ["N", 0.7388, 0.1929, 0.9106], ["O", 0.0199, 0.0555, 0.4584], ["O", 0.7251, 0.4985, 0.9604], ["O", 0.0278, 0.0608, 0.7785], ["O", 0.3296, 0.7051, 0.5574], ["Si", 0.4119, 0.3948, 0.7012], ["O", 0.3767, 0.3832, 0.4368], ["O", 0.4326, 0.151, 0.5692], ["O", 0.184, 0.4526, 0.8252], ["O", 0.5116, 0.5153, 0.6951], ["O", 0.192, 0.2365, 0.4619], ["Si", 0.4922, 0.6441, 0.721], ["O", 0.5154, 0.0586, 0.4673], ["O", 0.9217, 0.0083, 0.9164], ["O", 0.8805, 0.8768, 0.6381], ["O", 0.472, 0.2776, 0.6792], ["Si", 0.0452, 0.9945, 0.7356], ["Be", 0.2, 0.4034, 0.5686], ["Si", 0.4761, 0.3106, 0.7928], ["N", 0.2167, 0.6689, 0.4775], ["Be", 0.307, 0.9564, 0.5001], ["O", 0.6893, 0.3934, 0.5837], ["O", 0.7547, 0.6811, 0.9106], ["O", 0.1131, 0.3431, 0.8939], ["Be", 0.5085, 0.1631, 0.6538], ["O", 0.7029, 0.5724, 0.5309], ["O", 0.9467, 0.5577, 0.7431], ["O", 0.7642, 0.69, 0.6016]]}, "structure_after_r2scan": {"lattice_angstrom": [[10.88, 0.0, 0.0], [0.0, 10.88, 0.0], [0.0, 0.0, 32.267]], "sites_fractional": [["Si", 0.9635, 0.9725, 0.4195], ["Si", 0.26, 0.2817, 0.4187], ["Si", 0.9658, 0.4669, 0.4172], ["Si", 0.2594, 0.7613, 0.4345], ["Si", 0.451, 0.9779, 0.4277], ["Si", 0.7534, 0.2589, 0.4166], ["Si", 0.4831, 0.4801, 0.4161], ["Si", 0.7572, 0.7691, 0.4214], ["Si", 0.1193, 0.3792, 0.3756], ["Si", 0.3649, 0.1241, 0.3818], ["Si", 0.1185, 0.8599, 0.3852], ["Si", 0.3701, 0.6355, 0.3839], ["Si", 0.6207, 0.3721, 0.3748], ["Si", 0.8642, 0.1158, 0.377], ["Si", 0.6083, 0.8789, 0.3838], ["Si", 0.8653, 0.6246, 0.3799], ["Si", 0.9963, 0.244, 0.3366], ["Si", 0.2415, 0.9936, 0.3398], ["Si", 0.9985, 0.7447, 0.338], ["Si", 0.2511, 0.5068, 0.3376], ["Si", 0.4932, 0.2413, 0.3367], ["Si", 0.737, 0.9934, 0.337], ["Si", 0.4983, 0.7495, 0.3385], ["Si", 0.7476, 0.5006, 0.3357], ["Si", 0.125, 0.125, 0.295], ["Si", 0.375, 0.375, 0.295], ["Si", 0.125, 0.625, 0.295], ["Si", 0.375, 0.875, 0.295], ["Si", 0.625, 0.125, 0.295], ["Si", 0.875, 0.375, 0.295], ["Si", 0.625, 0.625, 0.295], ["Si", 0.875, 0.875, 0.295], ["Si", 0.0, 0.0, 0.2529], ["Si", 0.25, 0.25, 0.2529], ["Si", 0.0, 0.5, 0.2529], ["Si", 0.25, 0.75, 0.2529], ["Si", 0.5, 0.0, 0.2529], ["Si", 0.75, 0.25, 0.2529], ["Si", 0.5, 0.5, 0.2529], ["Si", 0.75, 0.75, 0.2529], ["Si", 0.125, 0.375, 0.2107], ["Si", 0.375, 0.125, 0.2107], ["Si", 0.125, 0.875, 0.2107], ["Si", 0.375, 0.625, 0.2107], ["Si", 0.625, 0.375, 0.2107], ["Si", 0.875, 0.125, 0.2107], ["Si", 0.625, 0.875, 0.2107], ["Si", 0.875, 0.625, 0.2107], ["Si", 0.0, 0.25, 0.1686], ["Si", 0.25, 0.0, 0.1686], ["Si", 0.0, 0.75, 0.1686], ["Si", 0.25, 0.5, 0.1686], ["Si", 0.5, 0.25, 0.1686], ["Si", 0.75, 0.0, 0.1686], ["Si", 0.5, 0.75, 0.1686], ["Si", 0.75, 0.5, 0.1686], ["Si", 0.125, 0.125, 0.1264], ["Si", 0.375, 0.375, 0.1264], ["Si", 0.125, 0.625, 0.1264], ["Si", 0.375, 0.875, 0.1264], ["Si", 0.625, 0.125, 0.1264], ["Si", 0.875, 0.375, 0.1264], ["Si", 0.625, 0.625, 0.1264], ["Si", 0.875, 0.875, 0.1264], ["Si", 0.0043, 0.998, 0.0824], ["Si", 0.2482, 0.2522, 0.0835], ["Si", 0.0058, 0.5031, 0.0827], ["Si", 0.2506, 0.7497, 0.0817], ["Si", 0.5004, 0.0005, 0.0851], ["Si", 0.7559, 0.2444, 0.0861], ["Si", 0.5011, 0.5021, 0.0846], ["Si", 0.7548, 0.7433, 0.0849], ["Si", 0.14, 0.388, 0.0392], ["Si", 0.3737, 0.1241, 0.0422], ["Si", 0.1305, 0.8782, 0.0363], ["Si", 0.3819, 0.6254, 0.0394], ["Si", 0.6352, 0.3757, 0.0467], ["Si", 0.8835, 0.1302, 0.0418], ["Si", 0.6305, 0.8728, 0.0466], ["Si", 0.8822, 0.6295, 0.0391], ["Si", 0.0013, 0.2708, 0.0019], ["Si", 0.2874, 0.9775, 0.9957], ["Si", 0.0171, 0.7421, 0.9941], ["Si", 0.2862, 0.4908, 0.992], ["Si", 0.4872, 0.275, 0.0088], ["Si", 0.7616, 0.9885, 0.0064], ["Si", 0.4954, 0.7714, 0.0024], ["Si", 0.7846, 0.4653, 0.0045], ["Be", 0.4352, 0.3244, 0.9331], ["Be", 0.1366, 0.3377, 0.8478], ["Si", 0.3321, 0.9474, 0.6424], ["Si", 0.983, 0.5888, 0.6965], ["Be", 0.2518, 0.6184, 0.9113], ["O", 0.1364, 0.425, 0.6116], ["O", 0.7521, 0.5673, 0.7997], ["O", 0.5025, 0.7731, 0.6951], ["N", 0.7337, 0.456, 0.8771], ["Be", 0.8973, 0.139, 0.6196], ["O", 0.0149, 0.4551, 0.6802], ["O", 0.3143, 0.238, 0.9213], ["O", 0.6383, 0.1336, 0.5334], ["Si", 0.0074, 0.6068, 0.564], ["Be", 0.9139, 0.9052, 0.9415], ["O", 0.1006, 0.627, 0.9743], ["O", 0.4629, 0.0127, 0.6667], ["O", 0.1449, 0.2545, 0.6718], ["Be", 0.6726, 0.3242, 0.8954], ["Be", 0.2878, 0.1541, 0.5843], ["O", 0.5059, 0.9831, 0.8235], ["O", 0.6802, 0.9246, 0.6862], ["Be", 0.6695, 0.6948, 0.5629], ["O", 0.1034, 0.8667, 0.7438], ["N", 0.5009, 0.06, 0.9055], ["Si", 0.1293, 0.1208, 0.6504], ["O", 0.0915, 0.0412, 0.6918], ["Si", 0.0751, 0.597, 0.4928], ["O", 0.2852, 0.0657, 0.8655], ["Be", 0.5534, 0.1342, 0.5706], ["N", 0.2612, 0.0759, 0.6269], ["Si", 0.4691, 0.0504, 0.7812], ["Be", 0.5739, 0.4768, 0.8748], ["O", 0.3744, 0.9123, 0.5313], ["Si", 0.5969, 0.7128, 0.9109], ["O", 0.898, 0.1519, 0.8448], ["O", 0.9777, 0.6812, 0.5202], ["O", 0.8699, 0.348, 0.4336], ["O", 0.5634, 0.629, 0.7588], ["O", 0.8301, 0.2232, 0.5868], ["Si", 0.5399, 0.9177, 0.6975], ["Si", 0.7091, 0.2841, 0.6114], ["Si", 0.0998, 0.1418, 0.4865], ["Be", 0.0593, 0.7929, 0.7824], ["O", 0.1962, 0.0551, 0.509], ["O", 0.5508, 0.7238, 0.9574], ["Si", 0.8867, 0.6329, 0.7853], ["O", 0.8987, 0.5058, 0.5719], ["Be", 0.9308, 0.3608, 0.484], ["O", 0.8875, 0.3652, 0.9889], ["O", 0.5263, 0.6101, 0.8813], ["Si", 0.6327, 0.5064, 0.7735], ["O", 0.8618, 0.8714, 0.4362], ["Si", 0.2724, 0.1523, 0.8244], ["O", 0.887, 0.9557, 0.7194], ["Be", 0.8115, 0.505, 0.8402], ["N", 0.0083, 0.4849, 0.4669], ["Si", 0.7705, 0.4665, 0.5497], ["O", 0.7365, 0.342, 0.6559], ["Be", 0.4381, 0.7154, 0.8609], ["O", 0.9462, 0.5636, 0.8287], ["Si", 0.4209, 0.8117, 0.5623], ["Be", 0.4407, 0.4124, 0.4857], ["O", 0.9938, 0.231, 0.5098], ["O", 0.0835, 0.2247, 0.9633], ["O", 0.4014, 0.861, 0.6098], ["O", 0.3918, 0.8719, 0.9893], ["Be", 0.0033, 0.1379, 0.815], ["O", 0.9882, 0.7821, 0.9426], ["O", 0.5586, 0.7682, 0.5553], ["O", 0.3979, 0.3787, 0.9844], ["O", 0.6799, 0.2199, 0.4582], ["O", 0.3856, 0.7373, 0.8163], ["O", 0.2495, 0.2786, 0.5583], ["O", 0.8761, 0.6552, 0.671], ["Si", 0.1414, 0.3971, 0.6597], ["Be", 0.3738, 0.2473, 0.5369], ["O", 0.0046, 0.6975, 0.6037], ["Si", 0.7843, 0.5409, 0.918], ["Si", 0.6159, 0.127, 0.9359], ["O", 0.2623, 0.8634, 0.6761], ["O", 0.3093, 0.7215, 0.886], ["Be", 0.0488, 0.4659, 0.9072], ["O", 0.8194, 0.3615, 0.5172], ["Be", 0.2328, 0.5898, 0.7061], ["O", 0.9196, 0.772, 0.7889], ["O", 0.0295, 0.1215, 0.6145], ["O", 0.6654, 0.0313, 0.9697], ["N", 0.1567, 0.7058, 0.8099], ["O", 0.3194, 0.0731, 0.7847], ["O", 0.5073, 0.9641, 0.7438], ["Si", 0.8213, 0.0907, 0.8819], ["O", 0.5325, 0.2276, 0.9618], ["N", 0.1381, 0.5356, 0.5415], ["Si", 0.2788, 0.6016, 0.5237], ["O", 0.6866, 0.4194, 0.7389], ["O", 0.3291, 0.6544, 0.7375], ["O", 0.2697, 0.0188, 0.9467], ["O", 0.9327, 0.5358, 0.9222], ["O", 0.8181, 0.101, 0.6557], ["Be", 0.1651, 0.2646, 0.9284], ["O", 0.1134, 0.6686, 0.7001], ["N", 0.3361, 0.8914, 0.4493], ["O", 0.533, 0.1867, 0.7785], ["O", 0.5964, 0.1825, 0.6154], ["Be", 0.8804, 0.248, 0.5409], ["N", 0.2599, 0.462, 0.6863], ["O", 0.4027, 0.3746, 0.7488], ["O", 0.3615, 0.2754, 0.8251], ["O", 0.4684, 0.2752, 0.5003], ["O", 0.2854, 0.5205, 0.9422], ["Si", 0.5761, 0.1684, 0.4902], ["O", 0.5548, 0.4242, 0.808], ["Si", 0.8187, 0.9673, 0.6749], ["O", 0.6932, 0.6971, 0.4585], ["O", 0.7138, 0.9914, 0.8645], ["O", 0.1346, 0.2085, 0.8261], ["Be", 0.7015, 0.3845, 0.6956], ["O", 0.5308, 0.3656, 0.8992], ["O", 0.546, 0.5002, 0.4629], ["Be", 0.0296, 0.6509, 0.9317], ["Be", 0.6398, 0.5957, 0.4835], ["Be", 0.2975, 0.6918, 0.7834], ["Be", 0.1627, 0.8118, 0.7025], ["Si", 0.8731, 0.7323, 0.6267], ["Be", 0.2654, 0.7527, 0.8424], ["Si", 0.5694, 0.9711, 0.8679], ["O", 0.8621, 0.8991, 0.9858], ["Si", 0.1017, 0.5823, 0.8362], ["O", 0.114, 0.5936, 0.8887], ["O", 0.5461, 0.8244, 0.8807], ["Si", 0.3459, 0.0918, 0.911], ["O", 0.3658, 0.488, 0.5153], ["N", 0.7264, 0.1946, 0.9076], ["O", 0.0132, 0.0553, 0.4575], ["O", 0.7163, 0.502, 0.9603], ["O", 0.0213, 0.0723, 0.7748], ["O", 0.329, 0.692, 0.5584], ["Si", 0.3967, 0.3993, 0.6975], ["O", 0.3709, 0.3832, 0.4346], ["O", 0.4177, 0.1447, 0.566], ["O", 0.1584, 0.4544, 0.8235], ["O", 0.4896, 0.5229, 0.6921], ["O", 0.1813, 0.2404, 0.4592], ["Si", 0.4731, 0.6477, 0.7188], ["O", 0.5113, 0.0548, 0.4665], ["O", 0.9053, 0.0065, 0.911], ["O", 0.8801, 0.8739, 0.6415], ["O", 0.4528, 0.2805, 0.6751], ["Si", 0.0239, 0.9961, 0.7333], ["Be", 0.1803, 0.398, 0.5685], ["Si", 0.4609, 0.314, 0.7894], ["N", 0.2097, 0.6698, 0.4777], ["Be", 0.2955, 0.9575, 0.4977], ["O", 0.6749, 0.3981, 0.5808], ["O", 0.743, 0.6853, 0.9092], ["O", 0.1046, 0.347, 0.8944], ["Be", 0.493, 0.1674, 0.6511], ["O", 0.6941, 0.5792, 0.5292], ["O", 0.93, 0.5678, 0.7439], ["O", 0.7581, 0.7018, 0.599]]}, "definitions": "The barrier for holes is the channel's valence edge less the insulator's, and that for electrons is the insulator's conduction edge less the channel's. By our own rule, the glass's valence edge passes over one filled level for every 20 anions, which in oxides usually puts it 0.2 to 0.7 eV under the highest, and with nitrogen can put it further. Its conduction edge passes over up to as many empty levels that are spread over fewer than ten atoms.", "run_times": ["r²SCAN and HSE06 on the channel's crystal in our DFT code (8 atoms): 26 s on 16 vCPUs (Intel Xeon).", "melt, quench and vibrations of the glass with PET-MAD, 6 runs (131 atoms): 1,897 to 3,023 s each on 4 vCPUs (AMD EPYC, Intel Xeon).", "r²SCAN relaxation of the glass in our DFT code, 6 runs (131 atoms): 101 to 487 s each on 16 vCPUs (AMD EPYC, Intel Xeon).", "levels of the glass in our DFT code, once with HSE06 and twice with dielectric-dependent PBE0, 6 runs (131 atoms): 268 to 465 s each on 16 vCPUs (AMD EPYC, Intel Xeon).", "melt and quench of the insulator on the channel with PET-MAD, 10 runs (249 atoms): 627 to 3,431 s each on 16 vCPUs (AMD EPYC, Intel Xeon).", "r²SCAN relaxation of the stack in our DFT code, 10 runs (249 atoms): 78 to 271 s each on 16 vCPUs (AMD EPYC, Intel Xeon)."]}